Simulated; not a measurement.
{"formula": "SrMgMn(PO4)2", "space_group": "P-1", "property": "refractive index and optical absorption", "method": {"name": "r²SCAN+U by independent particles, moved to HSE06's gap, without excitons, local fields, phonons or spin–orbit coupling", "program": "dft", "known_error": "We have no test on magnets, and in our tests on 54 other crystals with direct gaps over 1.2 eV, it missed the refractive index measured below the gap by 3% on average."}, "notes": ["In a magnet one shift for all transitions is crude, and those within an ion's own shell, which colour many such crystals, are missing.", "The onsets share the error of HSE06's gap. We have no test on such salts of divalent manganese, and in our tests on ten ionic halides without moments, to which it gave 4 to 6 eV, HSE06 was 1.1 to 2.6 eV narrower than the measured band gap.", "The remaining notes are on the crystal's structure and ground state.", "In our tests on oxides of divalent Mn or Ni, the gap in r²SCAN with a U was mostly too narrow, by up to 1.8 eV.", "r²SCAN+U can choose the wrong magnetic order, or give one to a crystal that really has none."], "caution": "Some of these results are doubtful; see the notes after them.", "structure": {"cell": {"a": 5.548, "b": 6.716, "c": 9.415, "alpha": 110.05, "beta": 101.53, "gamma": 98.05}, "sites": [["Sr", "2i", 0.2525, 0.2989, 0.051], ["Mg", "2i", 0.002, 0.0948, 0.3505], ["Mn", "2i", 0.3657, 0.6633, 0.4426], ["P", "2i", 0.1635, 0.4764, 0.6989], ["P", "2i", 0.3855, 0.9201, 0.2285], ["O", "2i", 0.0242, 0.2358, 0.5861], ["O", "2i", 0.0351, 0.384, 0.3177], ["O", "2i", 0.1737, 0.9558, 0.1133], ["O", "2i", 0.2548, 0.5025, 0.8683], ["O", "2i", 0.3271, 0.6874, 0.2214], ["O", "2i", 0.3498, 0.0236, 0.7938], ["O", "2i", 0.3674, 0.0736, 0.3918], ["O", "2i", 0.3877, 0.5496, 0.6393]], "relaxed_in": "r²SCAN+U (U = 1.7 eV on Mn)", "starting_structure": "a calculated one from the Materials Project"}, "values": {"refractive_index_at_long_wavelengths": 1.66, "electronic_permittivity": 2.77, "refractive_index_at_589_nm": 1.68, "refractive_index_at_589_nm_by_polarisation": {"at 27° from b": 1.67, "at 30° from c": 1.68, "at 49° from a": 1.69}, "birefringence_at_long_wavelengths": 0.019, "birefringence_at_589_nm": 0.02, "abbe_number": 70, "onset_of_direct_absorption_at_1_per_μm_eV": 6.41, "onset_above_band_gap_eV": 1.16, "onset_of_direct_absorption_at_10_per_μm_eV": 7.63, "direct_absorption_at_589_nm_per_μm": 0, "efficiency_of_an_ideal_solar_cell_0.5_μm_thick_by_direct_absorption_percent": 0.0}, "ground_state": {"method": "r²SCAN+U", "program": "dft", "energy_above_hull_meV_per_atom": 15, "magnetic_order": "antiferromagnetic"}, "notes_on_the_results": {"notes": ["Every transition is moved up by 1.00 eV, which makes the least direct gap 5.24 eV, as in HSE06. That is also its band gap.", "The transition across r²SCAN+U's least direct gap is forbidden or nearly so: its Kane energy 2|p|²/m is under 0.01 eV. The first transition at that point whose mean Kane energy is 1 eV or more lies 2.47 eV higher.", "Direct absorption that is under 1 per μm, but can still matter in a thick piece, begins at the least direct gap of 5.24 eV.", "Some polarisation reaches 1 per μm at 6.06 eV, but from 6.20 to 6.37 eV none does, and only at 6.45 eV do they all. The first polarisation lies at 28° from a and the last at 10° from b, 54° apart. In between, the strongest absorption falls back to 0.50 per μm, at 6.24 eV.", "A weaker band lies below the main absorption, and the onset at 1 per μm may be either's."]}, "run_times": {"this_property": ["HSE06 single point with band energies (52 atoms, 12 k-points, bands at 6 k-points, spin-polarised): 92 s on 32 vCPUs (AMD EPYC).", "r²SCAN+U single point with independent-particle optics, 2 runs (52 atoms, 72 k-points, spin-polarised): 3.4 min (1 k-point for the optics, 124 empty bands) and 58 min (181 empty bands) on 16 vCPUs (AMD EPYC).", "Together these used 17 vCPU-hours."]}}